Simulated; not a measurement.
{"formula": "K2SnBr4", "space_group": "P2_12_12", "property": "Mössbauer parameters", "of": {"nucleus": "119Sn"}, "method": {"name": "r²SCAN+rVV10", "program": "dft", "known_error": "In our tests its isomer shifts missed 27 measured ones by 0.12 mm/s on average, and its splittings were typically a quarter off, and too large for tin(II)."}, "notes": ["The parameters are for atoms at rest. Velocities are for the γ ray of 23.87 keV. The splitting has the sign of eQVzz, for the excited level's tabulated quadrupole moment Q of −132 mb (Stone, IAEA, INDC(NDS)-0833, 2021).", "The isomer shift is against CaSnO₃ or SnO₂, from the density at the nucleus by a straight line that is fitted to the measured shifts of 27 sites. How well it ranks similar crystals hasn't been tested.", "Spin–orbit coupling is left out, which can move the gradients at and beside Sn. In our tests it moved some heavy elements' by next to nothing, and Bi's in Bi₂Se₃ by over half.", "The remaining notes are on the crystal's structure and ground state.", "The gap of a halide in r²SCAN+rVV10 is typically 25 to 35% too narrow, by our tests."], "structure": {"cell": {"a": 8.145, "b": 13.077, "c": 4.55}, "sites": [["K", "4c", 0.0895, 0.3172, 0.0005], ["Sn", "2a", 0, 0, 0.5141], ["Br", "4c", 0.1322, 0.7913, 0.5027], ["Br", "4c", 0.2342, 0.0502, 0.9867]], "relaxed_in": "r²SCAN+rVV10", "starting_structure": "a guess, made by putting other elements into another crystal's structure, and relaxing or resizing it with learned potentials"}, "values": {"sites": {"Sn": {"isomer_shift_mm_per_s": 4.24, "quadrupole_splitting_mm_per_s": 0.47, "Vzz_1e21_V_per_m2": -5.39, "asymmetry": 0.61, "Vzz_axis": "towards a neighbouring Br"}}}, "ground_state": {"method": "r²SCAN+rVV10", "program": "dft", "energy_above_hull_meV_per_atom": 11, "magnetic_order": "none"}, "notes_on_the_results": {"notes": ["By Löwdin's projections, Sn's valence shell holds 1.96 s and 1.43 p electrons, of which the p orbital along the axis of Vzz holds 0.51 electrons, and the two across it 0.46 each on average. These counts move charge from anions to cations, so they compare only between sites with like neighbours, and to about 0.03 electron. In our tests an imbalance of under 0.2 electron followed the gradient poorly. In a few test crystals an s electron was worth about +3.6 mm/s of shift, and a p electron −0.4.", "The remaining notes are on the crystal's structure and ground state.", "The crystal's relaxation began in space group P2 with 14 atoms in the primitive cell, and ended within 0.03 Å of the higher symmetry of space group P2_12_12."]}, "run_times": {"this_property": ["r²SCAN+rVV10 single point with electric field gradients (14 atoms, 96 k-points): 15 s on 16 vCPUs (AMD EPYC).", "r²SCAN+rVV10 single point (14 atoms, 96 k-points): 26 s on 16 vCPUs (Intel Xeon).", "Together these used 11 vCPU-minutes."]}}